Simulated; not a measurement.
{"formula": "Pd4Au3Ge", "space_group": "I4/mmm", "property": "Bader charges", "method": {"name": "r²SCAN, with Bader's analysis of the density", "program": "our DFT code", "known_error": "In our tests on over 100 crystals, our DFT code's and VASP's mean charges of an element differed by 0.01 e in the median, and by about 0.3 e at most, in perchlorates, where our DFT code's match a calculation with all the electrons."}, "notes": ["Sites are numbered by element in the order of the structure's list, and are given only where an element's atoms differ by 0.05 e or more.", "A Bader charge is not an oxidation state: in a salt it's usually smaller, and in an alloy it also counts how the atoms share the space.", "Our own script averages the atoms' charges, and gives any maximum of the density on a bond between two like atoms of a non-metal or metalloid to those atoms.", "Electrons between the atoms, as in an electride, count as an atom's unless the density has a maximum there.", "The values leave out spin–orbit coupling."], "values": {"mean_charges_e": {"Pd": -0.02, "Au": -0.15, "Ge": 0.52}, "charges_of_unlike_sites_e": {"Au1": -0.19, "Au2": -0.13}, "mean_basin_volumes_Å3": {"Pd": 15.2, "Au": 17.5, "Ge": 13.6}}, "structure": {"cell": {"a": 4.213, "c": 14.319}, "sites": [["Pd", "8g", 0, 0.5, 0.1174], ["Au", "2a", 0, 0, 0], ["Au", "4e", 0, 0, 0.249], ["Ge", "2b", 0, 0, 0.5]], "relaxed_in": "r²SCAN", "starting_structure": "a calculated one from the Alexandria database"}, "ground_state": {"method": "r²SCAN", "program": "our DFT code", "energy_above_hull_meV_per_atom": 70, "magnetic_order": "none"}, "run_times": {"this_property": ["Our DFT code, r²SCAN single point with Bader charges (8 atoms, 800 k-points): 22 s on 4 vCPUs (AMD EPYC)."]}}